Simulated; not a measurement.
{"step": "Ge• + H₂ → Ge–H + H", "site": "a dangling bond on Ge, backed by two Si and one Ge", "place": "1.4 Å into the Si₀.₅Ge₀.₅ from interface 1, relaxed Si₀.₅Ge₀.₅(001) under SiO₂", "stack": "SiO₂ on relaxed Si₀.₅Ge₀.₅(001)", "series": ["a molecule that passivates one dangling bond and frees an H atom (at H107, a dangling bond on Ge, backed by two Si and one Ge) in a stack of SiO₂ on relaxed Si₀.₅Ge₀.₅(001), by the molecule", "the step X• + H₂ → X–H + H (X is the site's own atom), at the dangling bonds in a stack of SiO₂ on relaxed Si₀.₅Ge₀.₅(001)", "X• + H₂ → X–H + H (X is the site's own atom), at the dangling bond that H107 leaves in a stack of SiO₂ on relaxed Si₀.₇₅Ge₀.₂₅(001), and in stacks of the same bonding, by the channel's share of Ge"], "model": "The clean cell has 212 atoms and is 11.1 × 11.1 Å in the plane. It repeats 18 Å of Si₀.₅Ge₀.₅ and 12 Å of amorphous SiO₂, with no vacuum. In the plane the Si₀.₅Ge₀.₅ has r²SCAN's lattice constant (a = 5.550 Å). The alloy is ordered, but its atoms that bond to the film's anions are all Si, and those that bear H are Ge. Its band edges are those of a 16-atom cell, which in r²SCAN lay within 0.06 eV (about 10% of the gap) of the mean of six random 64-atom ones. The film is one small, fully bonded network of about 2.2 g/cm³, which stands in for the glass. The channel's atoms with one, two and three bonds to O number 5, 2 and 1 at interface 1, and 4, 3 and 2 at interface 2. The cell is one of 48 networks that were annealed by switching bonds under a model of springs, with four H atoms on chosen sorts of site. The learned potential PET-MAD relaxed the lowest, and r²SCAN chose among eight for a low energy, a clean gap, a small field in the channel and a usual density. The cell was aged until 47 anneals and pushes with PET-MAD proposed nothing that r²SCAN put 0.01 eV lower. r²SCAN then relaxed its atoms and its period. A real interface has many local structures, and this is only one.", "method": "Plane-wave PAW DFT in our DFT code, with waves that fade out about a cutoff of 510 eV and end at 561, the one k-point (¼, ¼, ¼) and 0.01 eV of Gaussian smearing. A model of springs sketched routes for this step, with its possible partners and the sides from which they meet. A learned potential followed those, and proposed 2 routes. The meta-GGA r²SCAN took a single point at each one's top, and relaxed the ends of each, with all atoms free in a fixed lattice. It ran a climbing-image nudged elastic band of five inner images on 2 of them, and the one with about the lowest top is given, with a preference for the named bonds and for low ends. The screened hybrid HSE06 then relaxed that route's ends and band again. The values in the double range-separated hybrid HISS and the long-range corrected hybrid LC-ωPBE are single points on HSE06's structures. The values in r²SCAN+rVV10 and the GGA RPBE are single points on r²SCAN's structures. The periodic images of each stage's fitted dipole are removed by this study's own model of layered dielectrics. Every functional's start, top and end were solved with a search for lower electronic states. This is one step at one site of one model, and another mechanism can be lower. The energies have no vibrations, tunnelling or temperature.", "known_errors": "Against 10 measured activation energies of H₂'s reaction with dangling bonds and of the H's loss, with zero-point terms, HSE06 was 0.35 eV off on average (16% of their size). That missed our marks, but beat predicting no change between like cases. The others' mean misses were: HISS 0.36 eV (17%), r²SCAN 0.39 eV (18%). At the Si and Ge of a channel, its barriers counted from H₂ in the gas were on average 0.33 eV too low (21%), and its energies to free an H atom 0.48 eV too high (18%). Some of the measured barriers count from H₂ dissolved in the oxide, which could move that first error by 0.1 eV (6%) either way. Those are all in Si, SiGe, SiC or SiO₂, and no other material's, passivant's or step's energy was checked. In 162 cases drawn at random, a wider search from another seed found a top over 0.1 eV lower in r²SCAN for 11, by up to 1.05 eV (65% of its barrier). In 124 cases, VASP's r²SCAN barrier on the same structures differed by 0.01 eV on average (0.9%). A site alone was relaxed once from the clean stack's structure, with no search for lower forms. ", "notes": ["In HSE06 and r²SCAN the H that is given off ends bonded to Si92, and not as a free atom.", "In HSE06 the program warned that an end may lie above its minimum, which would make the barrier from it too low."], "conventions": "The reaction energy is the end's less the start's. Each is this route's own local minimum, with the reactants or the products side by side, and their lowest form can lie well under it. Atoms keep their numbers in the clean stack, but for added ones and the site's own H, which follow those, and z runs across the layers. Each near atom is given in one periodic image, so a bond may cross the cell's edge. An IAO charge is an atom's charge in our DFT code's intrinsic atomic orbitals.", "bonds_in_HSE06": {"broken": ["Si83–Si92", "H213–H214"], "formed": ["Si92–H214", "Ge100–H213"]}, "barrier_eV": {"HSE06": 1.36, "HISS": 1.36, "LC-ωPBE": 1.26, "r²SCAN": 1.32, "r²SCAN+rVV10": 1.31, "RPBE": 1.45}, "reverse_barrier_eV": {"HSE06": 0.95, "HISS": 0.96, "LC-ωPBE": 0.93, "r²SCAN": 0.93, "r²SCAN+rVV10": 0.91, "RPBE": 0.98}, "reaction_energy_eV": {"HSE06": 0.42, "HISS": 0.4, "LC-ωPBE": 0.33, "r²SCAN": 0.39, "r²SCAN+rVV10": 0.4, "RPBE": 0.47}, "eV over the neutral dangling bond alone and H₂ in the gas": {"start": {"HSE06": 0.25, "HISS": 0.2, "LC-ωPBE": 0.25, "r²SCAN": 0.19, "r²SCAN+rVV10": 0.09, "RPBE": 0.55}, "top": {"HSE06": 1.62, "HISS": 1.55, "LC-ωPBE": 1.51, "r²SCAN": 1.51, "r²SCAN+rVV10": 1.4, "RPBE": 1.99}, "end": {"HSE06": 0.67, "HISS": 0.59, "LC-ωPBE": 0.58, "r²SCAN": 0.58, "r²SCAN+rVV10": 0.49, "RPBE": 1.02}}, "eV over the neutral passivated site alone and a free H atom": {"start": {"HSE06": -1.23, "HISS": -1.19, "LC-ωPBE": -1.04, "r²SCAN": -1.39, "r²SCAN+rVV10": -1.45, "RPBE": -1.24}, "top": {"HSE06": 0.13, "HISS": 0.17, "LC-ωPBE": 0.22, "r²SCAN": -0.07, "r²SCAN+rVV10": -0.14, "RPBE": 0.2}, "end": {"HSE06": -0.82, "HISS": -0.79, "LC-ωPBE": -0.71, "r²SCAN": -1.0, "r²SCAN+rVV10": -1.05, "RPBE": -0.77}}, "reaction_energy_between_the_separated_parts_eV": {"HSE06": 1.49, "HISS": 1.38, "LC-ωPBE": 1.29, "r²SCAN": 1.58, "r²SCAN+rVV10": 1.54, "RPBE": 1.79}, "agreement_of_the_functionals": {"spread_of_the_barrier": "0.19 eV, or 14% of HSE06's barrier", "all_give_the_reaction_energy_one_sign": true}, "paths": {"HSE06": {"distance_along_it_angstrom": [0.0, 1.41, 3.2, 4.0, 5.21, 6.14, 6.91], "uncorrected_energy_eV": [0.0, 0.08, -0.03, 0.05, 1.36, 0.94, 0.42], "lengths_angstrom": {"Si83–Si92": [2.35, 2.34, 2.34, 2.34, 2.34, 2.47, 3.01], "Si92–H214": [3.89, 3.4, 3.17, 3.17, 2.82, 1.94, 1.52], "Ge100–H213": [2.7, 2.57, 2.78, 2.48, 1.56, 1.52, 1.53], "H213–H214": [0.74, 0.75, 0.74, 0.75, 1.49, 2.28, 2.92]}}, "r²SCAN": {"distance_along_it_angstrom": [0.0, 1.27, 2.39, 2.95, 4.01, 4.89, 5.66], "uncorrected_energy_eV": [0.0, 0.08, 0.06, 0.1, 1.32, 0.93, 0.39], "lengths_angstrom": {"Si83–Si92": [2.35, 2.35, 2.35, 2.34, 2.34, 2.48, 2.99], "Si92–H214": [3.97, 3.47, 3.24, 3.14, 2.85, 1.97, 1.52], "Ge100–H213": [2.72, 2.53, 2.62, 2.4, 1.56, 1.52, 1.52], "H213–H214": [0.74, 0.74, 0.74, 0.75, 1.53, 2.25, 2.91]}}}, "hydrogen's_vibrations_in_r²SCAN": {"moving_atoms_with_all_others_held": ["H213", "H214"], "harmonic_modes_per_cm": {"start": [229, 257, 375, 424, 477, 4374], "top": ["677i", 276, 377, 491, 658, 1903], "end": [591, 612, 686, 703, 1971, 2140], "H₂ in the gas": [4437]}, "zero_point_energy_to_add_eV": {"barrier": {"H": -0.151, "D": -0.107}, "top_over_H₂_in_the_gas": {"H": -0.05, "D": -0.03}, "reverse_barrier": {"H": -0.186, "D": -0.131}, "reaction_energy": {"H": 0.035, "D": 0.025}}}, "rates": {"about": "Estimates as (kT/h) exp(−barrier/kT), with any zero-point term above, and with no entropy or tunnelling. They are for atoms that already lie as at that end, so the supply of a reactant isn't in them. A barrier under 0.15 eV has none, nor has a path with no top between its ends, or an end that is held or that lies over a dip. The isotope ratio is from the harmonic partition functions of the modes above. An error of 0.1 eV is a factor of 18 at 125 °C, and of 6 at 400 °C.", "forward at 125 °C": {"log10_per_second": {"HSE06": -2.4, "HISS": -2.4, "LC-ωPBE": -1.1, "r²SCAN": -1.9, "r²SCAN+rVV10": -1.8, "RPBE": -3.5}, "spread_in_decades": 2.4, "rate_over_that_with_D_for_every_moving_H": 4.9}, "forward at 400 °C": {"log10_per_second": {"HSE06": 4.1, "HISS": 4.1, "LC-ωPBE": 4.8, "r²SCAN": 4.4, "r²SCAN+rVV10": 4.5, "RPBE": 3.4}, "spread_in_decades": 1.4, "rate_over_that_with_D_for_every_moving_H": 2.9}, "reverse at 125 °C": {"log10_per_second": {"HSE06": 3.2, "HISS": 3.1, "LC-ωPBE": 3.5, "r²SCAN": 3.5, "r²SCAN+rVV10": 3.8, "RPBE": 2.9}, "spread_in_decades": 0.9, "rate_over_that_with_D_for_every_moving_H": 3.9}, "reverse at 400 °C": {"log10_per_second": {"HSE06": 7.4, "HISS": 7.4, "LC-ωPBE": 7.6, "r²SCAN": 7.6, "r²SCAN+rVV10": 7.7, "RPBE": 7.2}, "spread_in_decades": 0.5, "rate_over_that_with_D_for_every_moving_H": 2.2}}, "electrons_in_HSE06": {"gap of Si₀.₅Ge₀.₅, eV": 0.93, "start": {"iao_charges": {"H213": -0.02, "H214": 0.02, "Ge100": -0.05}, "hirshfeld_spins": {"Ge100": 0.49}, "localised orbitals over the valence edge of Si₀.₅Ge₀.₅": [{"eV": -0.24, "spin": "up", "filling": 1.0, "largest_shares": {"Ge100": 0.35, "Ge93": 0.06, "Si92": 0.05}}, {"eV": 1.02, "spin": "down", "filling": 0.0, "largest_shares": {"Ge100": 0.28, "Si92": 0.06, "Ge93": 0.05, "Si97": 0.04}}]}, "top": {"iao_charges": {"H213": -0.03, "H214": -0.02, "Ge100": 0.02}, "hirshfeld_spins": {"H214": 0.6, "Ge100": 0.1}}, "end": {"iao_charges": {"H213": -0.03, "H214": -0.09, "Ge100": 0.0}, "hirshfeld_spins": {"Si83": 0.41, "Si92": 0.08}}}, "ends_in_HSE06": {"start": [{"atom": "H213", "bonds_angstrom": {"H214": 0.745}}, {"atom": "H214", "bonds_angstrom": {"H213": 0.745}}, {"atom": "Ge100", "bonds_angstrom": {"Si92": 2.367, "Si97": 2.434, "Ge93": 2.437}, "bond_angles_degrees": [101.3, 109.6, 120.2]}], "end": [{"atom": "H213", "bonds_angstrom": {"Ge100": 1.527}}, {"atom": "H214", "bonds_angstrom": {"Si92": 1.515}}, {"atom": "Ge100", "bonds_angstrom": {"H213": 1.527, "Si92": 2.357, "Si97": 2.414, "Ge93": 2.431}, "bond_angles_degrees": [100.5, 101.3, 109.6, 111.1, 111.2, 120.9]}]}, "near_atoms_in_HSE06_angstrom": {"start": {"H214": [-1.41, 1.08, 1.26], "H213": [-0.8, 1.38, 0.97], "Ge100": [0.08, 2.12, -1.48], "O201": [2.68, 0.28, 0.01], "O182": [-2.71, -0.58, 0.43], "Si92": [-1.06, 0.34, -2.55], "O156": [1.42, 1.46, 2.03], "O185": [0.23, -0.74, 2.83], "Si99": [-2.88, -0.43, -1.22], "O189": [-0.42, -3.11, 0.07], "Si123": [2.86, 0.92, 1.49], "Si124": [0.65, 0.75, 3.29], "Si103": [3.26, -0.85, -1.03], "Ge95": [1.83, -2.34, -2.34], "Si113": [-3.39, -1.55, 1.53], "Ge84": [0.39, -1.08, -3.82], "Si98": [0.52, -3.91, -1.05], "O203": [-0.64, 1.56, 3.8], "O195": [-1.89, 3.73, 0.31], "Si97": [-1.68, 3.8, -1.35], "O190": [-3.03, -1.07, 3.03], "Ge93": [2.06, 3.09, -2.51], "O183": [0.62, 4.44, 0.47], "Si117": [-0.79, 4.46, 1.25], "O165": [-0.51, 3.9, 2.72], "Si83": [-2.28, 1.71, -4.01], "Si132": [-1.17, 3.09, 3.94], "Ge82": [0.57, 4.51, -3.87]}, "top, those over 0.1 Å from the start": {"H214": [0.0, 0.0, 0.0], "H213": [0.2, 1.48, -0.05]}, "end, those over 0.1 Å from the start": {"H214": [-0.07, -0.76, -0.99], "H213": [0.32, 1.94, 0.06], "O182": [-2.73, -0.48, 0.48], "Si92": [-0.76, 0.05, -2.07], "O183": [0.58, 4.55, 0.48]}}, "other_routes_in_r²SCAN": ["Its top lies 0.04 eV over the given one's."], "run_times": ["r²SCAN relaxation in our DFT code (212 atoms): 49 s on 16 vCPUs (AMD EPYC).", "r²SCAN single point with a search for lower states in our DFT code, 5 runs (211 to 213 atoms): 140 to 406 s each on 16 vCPUs (AMD EPYC, Intel Xeon).", "sketches of the reaction's routes from a model of springs: 4 s on 2 vCPUs (AMD EPYC).", "searches for saddles and their ends with a learned potential, and not DFT (213 atoms): 25 s on one shared H100.", "r²SCAN single point in our DFT code, 2 runs (213 atoms): 72 to 75 s each on 16 vCPUs (AMD EPYC).", "r²SCAN relaxation of a reaction's end in our DFT code, 5 runs (211 to 213 atoms): 120 to 575 s each on 16 vCPUs (AMD EPYC, Intel Xeon).", "r²SCAN elastic band in our DFT code, 2 runs (213 atoms): 960 to 1,634 s each on 32 vCPUs (AMD EPYC, Intel Xeon).", "HSE06 relaxation in our DFT code (212 atoms): 384 s on 16 vCPUs (AMD EPYC).", "HSE06 single point with a search for lower states in our DFT code (212 atoms): 36 s on one H100.", "HSE06 relaxation of a reaction's end in our DFT code, 3 runs (211 to 213 atoms): 22 to 26 s each on one H200.", "HSE06 elastic band in our DFT code (213 atoms): 183 s on one H200.", "HSE06 single point with a search for lower states in our DFT code, 4 runs (211 to 213 atoms): 31 to 42 s each on one H200.", "HISS single point with a search for lower states in our DFT code, 5 runs (211 to 213 atoms): 46 to 56 s each on one H200.", "RPBE single point with a search for lower states in our DFT code, 5 runs (211 to 213 atoms): 113 to 175 s each on 16 vCPUs (AMD EPYC, Intel Xeon).", "r²SCAN+rVV10 single point with a search for lower states in our DFT code, 5 runs (211 to 213 atoms): 106 to 419 s each on 16 vCPUs (AMD EPYC, Intel Xeon).", "LC-ωPBE single point with a search for lower states in our DFT code, 5 runs (211 to 213 atoms): 65 to 87 s each on one H200.", "r²SCAN displacements of hydrogen in our DFT code, 3 runs (213 atoms): 478 to 574 s each on 16 vCPUs (AMD EPYC)."]}